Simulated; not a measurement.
{"formula": "BaLa2In2Se7", "space_group": "Pbam", "property": "relaxed structure and ground state", "method": {"name": "HSEsol", "program": "dft", "in_general": "The crystal is relaxed with density functional theory in a plane-wave PAW code, using HSEsol, a hybrid of PBEsol with a quarter of exact exchange at short range, with spin. DFT starts from a learned potential's guess (PET-MAD or PET-OMat) where that lies near the starting structure, and from the starting structure too where the guess goes far. A few collinear magnetic orders are tried wherever a moment survives, and the relaxation keeps the starting symmetry unless such an order lowers it. All this is at 0 K, for perfectly ordered crystals, without zero-point energy, spin–orbit coupling, a Hubbard U or long-range dispersion forces. Here r²SCAN relaxes each crystal first and searches its magnetic orders. HSEsol then relaxes it again on a coarser k-mesh, and its energy is corrected to the usual mesh by the change that r²SCAN shows between the two. In HSE06, where we tested it, that leaves an error of about 2 meV per atom in an insulator, and up to 20 in a metal. Where both functionals give a crystal no moments and a gap of over 0.15 eV, and r²SCAN shows that the coarser mesh displaces its structure, that is corrected in the same way.", "caveats": ["HSEsol keeps HSE06's screening length, which HSE06's authors chose partly by its agreement with 13 solids' measured band gaps, and this crystal may have been among them."]}, "structure": {"cell": {"a": 12.033, "b": 12.85, "c": 4.174}, "sites": [["Ba", "2a", 0, 0, 0], ["La", "4g", 0.1185, 0.3571, 0], ["In", "4h", 0.2142, 0.6219, 0.5], ["Se", "2d", 0, 0.5, 0.5], ["Se", "4g", 0.1409, 0.7178, 0], ["Se", "4h", 0.0787, 0.1942, 0.5], ["Se", "4h", 0.2111, 0.9349, 0.5]], "relaxed_in": "HSEsol", "starting_structure": "a calculated one from the Open Quantum Materials Database", "before_relaxation": {"space_group": "Pbam", "cell": {"a": 12.231, "b": 13.044, "c": 4.237}, "sites": [["Ba", "2a", 0, 0, 0], ["La", "4g", 0.117, 0.3579, 0], ["In", "4h", 0.215, 0.6214, 0.5], ["Se", "2d", 0, 0.5, 0.5], ["Se", "4g", 0.1415, 0.7184, 0], ["Se", "4h", 0.0779, 0.1959, 0.5], ["Se", "4h", 0.2113, 0.9338, 0.5]]}}, "values": {"volume_Å3_per_atom": 26.89, "density_g_per_cm3": 6.16, "formation_energy_eV_per_atom": -1.673, "band_gap_eV": 1.46, "least_direct_gap_eV": 1.46, "magnetic_order": "none"}, "notes_on_the_results": {"notes": ["Relaxed BaLa₂In₂Se₇: space group Pbam, 24 atoms in the primitive cell, 26.89 Å³ per atom, 6.16 g/cm³", "Neighbours: Ba has 10 Se (8 at 3.39 and 2 at 4.00 Å). La has 8 Se at 2.99 to 3.40 Å. In has 5 Se (4 at 2.57 to 2.66 and 1 at 3.02 Å). Se1 has 2 In at 3.02 Å and 4 La at 3.12 Å. Se2 has 2 In at 2.58 Å (108° apart), 2 La at 3.27 and 3.40 Å and 1 Ba at 4.00 Å. Se3 and Se4 have 1 In at 2.57 to 2.66 Å, 2 La at 2.99 to 3.09 Å and 2 Ba at 3.39 Å.", "Formation energy: −1.673 eV per atom, from bcc Ba (space group Im-3m), double hcp La (space group P6_3/mmc), tetragonal In (space group I4/mmm) and trigonal Se (space group P3_121).", "Magnetism: no moments.", "r²SCAN had relaxed the crystal to 28.11 Å³ per atom.", "Band gap (HSEsol): 1.46 eV, direct, at Γ. On this structure r²SCAN's gap is 1.22 eV, and direct."]}, "run_times": {"this_calculation": ["The learned potential PET-MAD, first guess at the structure, which DFT may not use (24 atoms): 11 s on 4 vCPUs (AMD EPYC).", "r²SCAN single point, 2 runs (24 atoms): 18 s (12 k-points) and 30 s (20 k-points, spin-polarised) on 4 vCPUs.", "r²SCAN single point, 2 runs (24 atoms): 12 s (81 k-points) and 49 s (96 k-points) on 16 vCPUs.", "r²SCAN relaxation (24 atoms, 20 k-points, 6 steps): 27 s on 16 vCPUs (AMD EPYC).", "HSEsol relaxation (24 atoms, 12 k-points, 7 steps): 12 min on 32 vCPUs (AMD EPYC).", "r²SCAN single point with band energies (24 atoms, 20 k-points, bands at 54 k-points): 22 s on 16 vCPUs (AMD EPYC).", "r²SCAN single point with band energies (24 atoms, 20 k-points, bands at 4 k-points): 20 s on 4 vCPUs (Intel Xeon).", "HSEsol single point with band energies (24 atoms, 24 k-points, bands at 1 k-point): 3.5 min on 32 vCPUs (AMD EPYC).", "Together these used 8.7 vCPU-hours."]}}